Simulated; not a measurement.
{"formula": "YZnGa", "space_group": "Imm2", "property": "plasma frequency and Fermi velocity", "method": {"name": "r²SCAN", "program": "The DFT code and BoltzTraP2 26.3.1", "known_error": "In our tests on 28 metals, its plasma frequencies missed the measured ones by 13% in the median and were mostly too high, most of all in the magnets Fe and FeSn, at 1.7 and 2.6 times the measured."}, "notes": ["BoltzTraP2 interpolated the bands from 1879 irreducible k-points. The sums over the Fermi surface are at 300 K, without spin–orbit coupling. The plasma frequency is Drude's, unscreened. All electrons are taken to have one mean free path λ, which isn't calculated. Correlations that make electrons heavier are left out."], "caution": "The crystal's structure or ground state is in some doubt; see the notes after the results.", "values": {"plasma_frequency_eV": 4.88, "rms_fermi_velocity_1e5_m_per_s": 5.7, "resistivity_times_mean_free_path_1e-16_ohm_m2": 12.6, "lowest_plasma_frequency_eV": 4.19, "highest_plasma_frequency_eV": 5.72, "resistivity_times_mean_free_path_along_best_axis_1e-16_ohm_m2": 8.93, "resistivity_times_mean_free_path_along_worst_axis_1e-16_ohm_m2": 17.3}, "structure": {"cell": {"a": 4.344, "b": 7.355, "c": 7.534}, "sites": [["Y", "2a", 0, 0, 0], ["Y", "2b", 0, 0.5, 0.0023], ["Zn", "4d", 0, 0.2473, 0.3346], ["Ga", "4d", 0, 0.2509, 0.6676]], "relaxed_in": "r²SCAN", "starting_structure": "a calculated one from the Alexandria database"}, "ground_state": {"method": "r²SCAN", "program": "dft", "energy_above_hull_meV_per_atom": 38, "magnetic_order": "none"}, "notes_on_the_results": {"notes": ["The plasma frequency is 5.72 eV along b, 4.61 along c and 4.19 along a, with a root mean square of 4.88. On their own k-mesh, these sums have 0.56 states per eV and atom at the Fermi level.", "The resistivity times λ is 8.93 × 10⁻¹⁶ Ω m² along b, 14.9 along c and 17.3 along a, with a harmonic mean of 12.6.", "The remaining notes are on the crystal's structure and ground state.", "The crystal's structure is within 0.1 Å of space group P-6m2.", "The crystal lies 38 meV per atom above another structure of this formula, one built by analogy with a form of ErZnGa, in space group P6_3mc.", "Another structure of this formula, one from the Materials Project in space group P6_3/mmc, lies 13 meV per atom below the crystal."]}, "run_times": {"this_property": ["r²SCAN single point with band energies (6 atoms, 360 k-points, bands at 106 k-points): 40 s on 4 vCPUs (Intel Xeon).", "r²SCAN single point with band energies, 6 runs (6 atoms, 360 k-points): from 12 s (bands at 320 k-points) to 37 s (bands at 1,879 k-points) on 16 vCPUs (Intel Xeon), summing to 1.8 min.", "BoltzTraP2, band interpolation and Boltzmann transport, 4 runs (6 atoms, 5 bands): from 5 s (106 irreducible k-points) to 19 s (1,879 irreducible k-points) on 4 vCPUs (AMD EPYC), summing to 38 s.", "Together these used 34 vCPU-minutes."]}}